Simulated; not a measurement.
{"formula": "NiPt8", "space_group": "I4/mmm", "property": "altermagnetism and spin splitting", "method": {"name": "r²SCAN", "program": "dft", "known_error": "Its classing of a given order agreed with a second analysis for all 137 antiferromagnets in our tests, so it is as sure as the calculated order and structure."}, "notes": ["The values leave out spin–orbit coupling.", "The remaining notes are on the crystal's structure and ground state.", "Another structure of this formula, one from OQMD in space group I4/mmm too but with its atoms arranged differently, lies 29 meV per atom below the crystal.", "r²SCAN can give a metal moments that are too large, or that the real one lacks, and can choose the wrong order."], "caution": "The crystal's structure or ground state is in some doubt; see the notes after the results.", "values": {"is_altermagnet": false, "largest_spin_moment_within_a_sphere_μB": 1.19, "best_other_order_less_best_altermagnet_meV_per_magnetic_atom": -28}, "structure": {"cell": {"a": 10.021, "c": 2.707}, "sites": [["Ni", "2a", 0, 0, 0], ["Pt", "8h", 0.3407, 0.3407, 0], ["Pt", "8i", 0.3313, 0, 0]], "relaxed_in": "r²SCAN", "starting_structure": "a calculated one from the Alexandria database"}, "ground_state": {"method": "r²SCAN", "program": "dft", "energy_above_hull_meV_per_atom": 30, "magnetic_order": "antiferromagnetic"}, "notes_on_the_results": {"notes": ["In the calculated order, spins are parallel out to 5.41 Å, and opposed in half of the Ni–Ni pairs at 7.21 Å and in none at 8.12 Å. The real crystal's pattern can be another.", "It isn't an altermagnet, since a translation takes one spin's atoms to the other's, which makes the two spins' bands the same at every k-point. Of the orders that were searched, the best altermagnet lies 28 meV per Ni higher. That compares the best order of each sort on the structure and k-points of the search's rougher runs, and so leaves out what each gains by relaxing.", "The remaining notes are on the crystal's structure and ground state.", "In its magnetic order, a distortion shifts atoms by up to 0.02 Å, which is averaged out in the structure that is given."]}}